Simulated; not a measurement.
{"formula": "BaIn3Bi4", "space_group": "C2/m", "property": "orbital make-up of the electronic states", "method": {"name": "r²SCAN+rVV10, with Löwdin's projections of the states", "program": "our DFT code", "known_error": "In our tests on 61 crystals, our DFT code and VASP agreed within 0.05 eV on a centre and 1 point on a share nine times in ten, but another choice of orbitals often changes a share by 10 to 60% of itself, and typically moves a centre by 0.1 eV, or by 0.3 for an early metal's d and 0.7 for a metal's p."}, "notes": ["Our DFT code projects the states on free atoms' orbitals, made orthogonal by Löwdin's method, and our own script averages over energy, so counts and shares are approximate.", "A shell's centre is the mean energy of the middle 80% of its filled states, over all its element's atoms, and its marks are the means around their 10% and 90% points. Its count includes its share of the bonds, so a formally empty shell has one too.", "Energies are from the Fermi level, and states are counted down to −17 eV. A shell may have gaps between its marks, so its centre is a mean and needn't be a level. Weight in a distant band can pull a mark far out, and the centre too.", "Densities of states are of both spins, and are converged to about 5%, except beside narrow peaks and in dips. Those at the Fermi level are averaged over about 0.1 eV, so beside a steep edge they take in its tail.", "The rest of the states lies in shells that aren't named, such as most elements' outer s, or in no orbital, as between the atoms. Most metals' empty p shells aren't projected on, so their neighbours' counts and shares take in part of that weight.", "The empty d shell of Ba is projected on for the shares, and not for the counts.", "The d shell of Ba is wide enough to take in part of the neighbours' states, so its weight at the Fermi level can be too high.", "These states are calculated without spin–orbit coupling, which would split Ba 5p, Bi 6p and In 5p."], "caution": "The crystal's structure or ground state is in some doubt; see the notes after the results.", "values": {"filled_shells": {"Ba 5p": {"electrons_per_atom": 6.0, "centre_eV": -14.55, "lower_mark_eV": -14.6, "upper_mark_eV": -14.5}, "In 5s": {"electrons_per_atom": 1.3, "centre_eV": -5.21, "lower_mark_eV": -8.7, "upper_mark_eV": -1.4}, "In 5p": {"electrons_per_atom": 1.9, "centre_eV": null, "lower_mark_eV": null, "upper_mark_eV": -0.7}, "Bi 6s": {"electrons_per_atom": 1.8, "centre_eV": -10.73, "lower_mark_eV": -12.2, "upper_mark_eV": -5.4}, "Bi 6p": {"electrons_per_atom": 3.3, "centre_eV": -2.55, "lower_mark_eV": -6.1, "upper_mark_eV": -0.6}}, "states_at_the_fermi_level_per_eV_per_atom": 0.41, "mean_states_per_eV_per_atom_in_ranges_from_the_fermi_level": {"−1.5 to 0 eV": 0.51, "−0.3 to 0 eV": 0.44, "0 to 0.3 eV": 0.42, "0 to 1.5 eV": 0.49}, "shares_at_the_fermi_level_percent": {"Bi 6p": 52, "In 5p": 21, "In 5s": 11, "Ba 5d": 7, "Bi 6s": 5, "the rest": 4}, "states_at_the_fermi_level_per_eV_per_atom_of_its_element": {"Ba 5d": 0.24, "In 5s": 0.13, "In 5p": 0.23, "Bi 6s": 0.041, "Bi 6p": 0.43}}, "structure": {"cell": {"a": 14.594, "b": 5.407, "c": 6.757, "beta": 102.03}, "sites": [["Ba", "2a", 0, 0, 0], ["In", "2d", 0, 0.5, 0.5], ["In", "4i", 0.3375, 0, 0.693], ["Bi", "4i", 0.1312, 0, 0.5423], ["Bi", "4i", 0.3087, 0, 0.1181]], "relaxed_in": "r²SCAN+rVV10", "starting_structure": "a calculated one from the Alexandria database"}, "ground_state": {"method": "r²SCAN+rVV10", "program": "our DFT code", "energy_above_hull_meV_per_atom": 112, "magnetic_order": "none"}, "notes_on_the_results": {"notes": ["Part of In 5p lies far down, among the s bands, which pull its lower mark down to −11.4 eV, and can pull its centre too, which comes out at −3.79 eV, so neither is given as a value.", "Within 1.5 eV of the Fermi level the density of states, per eV and atom and averaged over about 0.1 eV, is highest (0.70) at the upper end of that range. Within 1.5 eV of the Fermi level it is lowest (0.41) at +0.25 eV.", "The remaining notes are on the crystal's structure and ground state.", "The crystal's relaxation moved far from the starting structure."]}, "run_times": {"this_property": ["Our DFT code, r²SCAN+rVV10 single point with density of states, 2 runs (8 atoms, 294 k-points, 1,690-point k-mesh for the density of states): 47 to 56 s each on 16 vCPUs (AMD EPYC).", "Of these, the runs added for the analysis of the shells (methods run: r²SCAN+rVV10) used 13 vCPU-minutes.", "Of these, the runs added for the analysis of the Fermi level (methods run: r²SCAN+rVV10) used 15 vCPU-minutes.", "A calculation may also rest on runs that weren't added for it."]}}